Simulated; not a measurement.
{"formula": "Ni3Si", "space_group": "Pm-3m", "property": "relaxed structure and ground state", "method": {"name": "vdW-DF2", "program": "VASP 6.6.1", "in_general": "The crystal is relaxed with density functional theory in VASP, a plane-wave PAW code, using vdW-DF2, a nonlocal van der Waals functional, with spin. DFT starts from a learned potential's guess (PET-MAD or PET-OMat) where that lies near the starting structure, and from the starting structure too where the guess goes far. A few collinear magnetic orders are tried wherever a moment survives, and the relaxation keeps the starting symmetry unless such an order lowers it. All this is at 0 K, for perfectly ordered crystals, without zero-point energy, spin–orbit coupling or a Hubbard U. VASP gives the energies, forces and stresses, and our own optimiser moves the atoms and the cell, with the stress corrected for the finite cutoff."}, "values": {"volume_Å3_per_atom": 11.59, "density_g_per_cm3": 7.31, "formation_energy_eV_per_atom": -0.226, "band_gap_eV": 0.0, "magnetic_order": "none"}, "structure": {"cell": {"a": 3.592}, "sites": [["Ni", "3c", 0, 0.5, 0.5], ["Si", "1a", 0, 0, 0]], "relaxed_in": "vdW-DF2", "starting_structure": "a calculated one from the Materials Project", "before_relaxation": {"space_group": "Pm-3m", "cell": {"a": 3.464}, "sites": [["Ni", "3c", 0, 0.5, 0.5], ["Si", "1a", 0, 0, 0]]}}, "notes_on_the_results": {"notes": ["Relaxed Ni₃Si: space group Pm-3m, 4 atoms in the primitive cell, 11.59 Å³ per atom, 7.31 g/cm³", "Neighbours: Ni has 8 Ni at 2.54 Å and 4 Si at 2.54 Å [cuboctahedron]. Si has 12 Ni at 2.54 Å [cuboctahedron]. The shortest Si–Si distance is 3.59 Å.", "Formation energy: −0.226 eV per atom, from ferromagnetic fcc Ni (space group Fm-3m) and Si (space group Fd-3m).", "Magnetism: no moments. No lower state came from starting with parallel spins.", "Band gap (vdW-DF2): none, so it is a metal. The density of states at the Fermi level, averaged over about 0.1 eV, is 0.53 per eV per atom."]}, "run_times": {"this_calculation": ["VASP, vdW-DF2 single point, 4 runs (4 atoms, light settings): from 17 s (500 k-points) to 40 s (500 k-points, spin-polarised) on 16 vCPUs (AMD EPYC), summing to 1.7 min.", "The learned potential PET-OMat, finite-difference Hessian to precondition DFT's relaxation, 2 runs (4 atoms): 5 s each on 4 vCPUs (AMD EPYC).", "VASP, vdW-DF2 relaxation, 2 runs (4 atoms, 3 steps): 52 s (500 k-points) and 87 s (2,916 k-points) on 16 vCPUs (AMD EPYC).", "VASP, vdW-DF2 single point with band energies (4 atoms, 11×11×11 k-mesh, bands at 118 k-points): 29 s on 16 vCPUs (AMD EPYC).", "Together these used 72 vCPU-minutes."]}}